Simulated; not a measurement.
{"step": "Ge–H + H′₂ → Ge–H′ + HH′", "site": "a dangling bond on Ge, backed by two Si and one Ge", "place": "0.5 Å into the Si₀.₅Ge₀.₅ from interface 2, relaxed Si₀.₅Ge₀.₅(001) under SiO₂", "stack": "SiO₂ on relaxed Si₀.₅Ge₀.₅(001)", "series": ["a molecule that takes the H off one passivated site (at H109, a dangling bond on Ge, backed by two Si and one Ge) in a stack of SiO₂ on relaxed Si₀.₅Ge₀.₅(001), by the molecule", "the step X–H + H′₂ → X–H′ + HH′ (X is the site's own atom), at the dangling bonds in a stack of SiO₂ on relaxed Si₀.₅Ge₀.₅(001)", "X–H + H′₂ → X–H′ + HH′ (X is the site's own atom), at the dangling bond that H109 leaves in a stack of SiO₂ on relaxed Si₀.₇₅Ge₀.₂₅(001), and in stacks of the same bonding, by the channel's share of Ge"], "model": "The clean cell has 212 atoms and is 11.1 × 11.1 Å in the plane. It repeats 18 Å of Si₀.₅Ge₀.₅ and 12 Å of amorphous SiO₂, with no vacuum. In the plane the Si₀.₅Ge₀.₅ has r²SCAN's lattice constant (a = 5.550 Å). The alloy is ordered, but its atoms that bond to the film's anions are all Si, and those that bear H are Ge. Its band edges are those of a 16-atom cell, which in r²SCAN lay within 0.06 eV (about 10% of the gap) of the mean of six random 64-atom ones. The film is one small, fully bonded network of about 2.2 g/cm³, which stands in for the glass. The channel's atoms with one, two and three bonds to O number 5, 2 and 1 at interface 1, and 4, 3 and 2 at interface 2. The cell is one of 48 networks that were annealed by switching bonds under a model of springs, with four H atoms on chosen sorts of site. The learned potential PET-MAD relaxed the lowest, and r²SCAN chose among eight for a low energy, a clean gap, a small field in the channel and a usual density. The cell was aged until 47 anneals and pushes with PET-MAD proposed nothing that r²SCAN put 0.01 eV lower. r²SCAN then relaxed its atoms and its period. A real interface has many local structures, and this is only one.", "method": "Plane-wave PAW DFT in our DFT code, with waves that fade out about a cutoff of 510 eV and end at 561, the one k-point (¼, ¼, ¼) and 0.01 eV of Gaussian smearing. A model of springs sketched routes for this step, with its possible partners and the sides from which they meet. PET-MAD and another learned potential followed those, and proposed 4 routes. The meta-GGA r²SCAN took a single point at each one's top, and relaxed the ends of the lowest 3, with all atoms free in a fixed lattice. It ran a climbing-image nudged elastic band of five inner images on 2 of them, and the one with about the lowest top is given, with a preference for the named bonds and for low ends. The screened hybrid HSE06 then relaxed that route's ends and band again. The values in the double range-separated hybrid HISS are single points on HSE06's structures. The values in r²SCAN+rVV10 and the GGA RPBE are single points on r²SCAN's structures. The periodic images of each stage's fitted dipole are removed by this study's own model of layered dielectrics. Every functional's start, top and end were solved with a search for lower electronic states. This is one step at one site of one model, and another mechanism can be lower. The energies have no vibrations, tunnelling or temperature.", "known_errors": "Against 10 measured activation energies of H₂'s reaction with dangling bonds and of the H's loss, with zero-point terms, HSE06 was 0.35 eV off on average (16% of their size). That missed our marks, but beat predicting no change between like cases. The others' mean misses were: HISS 0.36 eV (17%), r²SCAN 0.39 eV (18%). At the Si and Ge of a channel, its barriers counted from H₂ in the gas were on average 0.33 eV too low (21%), and its energies to free an H atom 0.48 eV too high (18%). Some of the measured barriers count from H₂ dissolved in the oxide, which could move that first error by 0.1 eV (6%) either way. Those are all in Si, SiGe, SiC or SiO₂, and no other material's, passivant's or step's energy was checked. In 162 cases drawn at random, a wider search from another seed found a top over 0.1 eV lower in r²SCAN for 11, by up to 1.05 eV (65% of its barrier). In 124 cases, VASP's r²SCAN barrier on the same structures differed by 0.01 eV on average (0.9%).", "conventions": "The reaction energy is the end's less the start's. Each is this route's own local minimum, with the reactants or the products side by side, and their lowest form can lie well under it. Atoms keep their numbers in the clean stack, but for added ones and the site's own H, which follow those, and z runs across the layers. Each near atom is given in one periodic image, so a bond may cross the cell's edge. An IAO charge is an atom's charge in our DFT code's intrinsic atomic orbitals.", "bonds_in_HSE06": {"broken": ["Ge3–H213", "H214–H215"], "formed": ["Ge3–H214", "H213–H215"]}, "barrier_eV": {"HSE06": 2.2, "HISS": 2.51, "r²SCAN": 2.17, "r²SCAN+rVV10": 2.14, "RPBE": 1.92}, "reverse_barrier_eV": {"HSE06": 2.2, "HISS": 2.52, "r²SCAN": 2.17, "r²SCAN+rVV10": 2.14, "RPBE": 1.91}, "reaction_energy_eV": {"HSE06": 0.0, "HISS": 0.0, "r²SCAN": 0.0, "r²SCAN+rVV10": 0.0, "RPBE": 0.0}, "eV over the neutral passivated site alone and H₂ in the gas": {"start": {"HSE06": 0.33, "HISS": 0.26, "r²SCAN": 0.26, "r²SCAN+rVV10": 0.16, "RPBE": 0.61}, "top": {"HSE06": 2.53, "HISS": 2.77, "r²SCAN": 2.42, "r²SCAN+rVV10": 2.3, "RPBE": 2.53}, "end": {"HSE06": 0.33, "HISS": 0.26, "r²SCAN": 0.26, "r²SCAN+rVV10": 0.16, "RPBE": 0.61}}, "agreement_of_the_functionals": {"spread_of_the_barrier": "0.59 eV, or 27% of HSE06's barrier", "all_give_the_reaction_energy_one_sign": true}, "paths": {"HSE06": {"distance_along_it_angstrom": [0.0, 1.04, 2.11, 3.9, 5.57, 6.62, 8.43], "uncorrected_energy_eV": [0.0, 0.01, 0.01, 1.75, 1.85, 2.2, 0.0], "lengths_angstrom": {"Ge3–H213": [1.52, 1.52, 1.52, 2.03, 3.1, 3.22, 2.97], "Ge3–H214": [3.17, 3.15, 3.0, 2.6, 2.43, 1.88, 1.52], "H213–H215": [2.09, 2.4, 2.18, 2.43, 1.59, 1.05, 0.74], "H214–H215": [0.74, 0.74, 0.74, 0.74, 0.76, 0.94, 2.54]}}, "r²SCAN": {"distance_along_it_angstrom": [0.0, 1.02, 2.14, 3.52, 4.98, 6.04, 7.89], "uncorrected_energy_eV": [0.0, 0.01, 0.07, 1.74, 1.93, 2.17, 0.0], "lengths_angstrom": {"Ge3–H213": [1.52, 1.52, 1.52, 2.2, 3.06, 3.26, 2.99], "Ge3–H214": [3.19, 3.19, 2.8, 2.59, 2.44, 1.9, 1.52], "H213–H215": [2.1, 2.37, 2.63, 2.41, 1.61, 1.08, 0.74], "H214–H215": [0.74, 0.74, 0.74, 0.74, 0.76, 0.92, 2.55]}}}, "hydrogen's_vibrations_in_r²SCAN": {"moving_atoms_with_all_others_held": ["H213", "H214", "H215"], "harmonic_modes_per_cm": {"start": [236, 259, 287, 405, 540, 603, 695, 2148, 4415], "top": ["1237i", 336, 798, 956, 991, 1101, 1371, 1448, 2231], "end": [235, 249, 283, 393, 540, 603, 695, 2147, 4420]}, "zero_point_energy_to_add_eV": {"barrier": {"H": -0.022, "D": -0.016}, "reverse_barrier": {"H": -0.021, "D": -0.015}, "reaction_energy": {"H": -0.002, "D": -0.001}}}, "rates": {"about": "Estimates as (kT/h) exp(−barrier/kT), with any zero-point term above, and with no entropy or tunnelling. They are for atoms that already lie as at that end, so the supply of a reactant isn't in them. A barrier under 0.15 eV has none, nor has a path with no top between its ends, or an end that is held or that lies over a dip. The isotope ratio is from the harmonic partition functions of the modes above. An error of 0.1 eV is a factor of 18 at 125 °C, and of 6 at 400 °C.", "forward at 125 °C": {"log10_per_second": {"HSE06": -14.7, "HISS": -18.6, "r²SCAN": -14.3, "r²SCAN+rVV10": -13.9, "RPBE": -11.1}, "spread_in_decades": 7.5, "rate_over_that_with_D_for_every_moving_H": 2.5}, "forward at 400 °C": {"log10_per_second": {"HSE06": -3.2, "HISS": -5.5, "r²SCAN": -2.9, "r²SCAN+rVV10": -2.7, "RPBE": -1.1}, "spread_in_decades": 4.4, "rate_over_that_with_D_for_every_moving_H": 2.2}, "reverse at 125 °C": {"log10_per_second": {"HSE06": -14.7, "HISS": -18.7, "r²SCAN": -14.3, "r²SCAN+rVV10": -13.9, "RPBE": -11.0}, "spread_in_decades": 7.7, "rate_over_that_with_D_for_every_moving_H": 2.5}, "reverse at 400 °C": {"log10_per_second": {"HSE06": -3.2, "HISS": -5.6, "r²SCAN": -2.9, "r²SCAN+rVV10": -2.7, "RPBE": -1.0}, "spread_in_decades": 4.6, "rate_over_that_with_D_for_every_moving_H": 2.2}}, "electrons_in_HSE06": {"gap of Si₀.₅Ge₀.₅, eV": 0.93, "start": {"iao_charges": {"H213": -0.04, "H214": 0.01, "H215": -0.02, "Ge3": -0.02}}, "top": {"iao_charges": {"H213": 0.28, "H214": 0.07, "H215": -0.1, "Ge3": -0.28}, "localised orbitals over the valence edge of Si₀.₅Ge₀.₅": [{"eV": -0.79, "spin": "both", "filling": 1.0, "largest_shares": {"Ge3": 0.12, "H214": 0.06, "H215": 0.04, "Si12": 0.04}}]}, "end": {"iao_charges": {"H213": -0.02, "H214": -0.04, "H215": 0.01, "Ge3": -0.02}}}, "ends_in_HSE06": {"start": [{"atom": "H213", "bonds_angstrom": {"Ge3": 1.521}}, {"atom": "H214", "bonds_angstrom": {"H215": 0.742}}, {"atom": "H215", "bonds_angstrom": {"H214": 0.742}}, {"atom": "Ge3", "bonds_angstrom": {"H213": 1.521, "Si108": 2.339, "Si12": 2.412, "Ge11": 2.451}, "bond_angles_degrees": [98.8, 102.0, 109.3, 109.3, 115.1, 120.4]}], "end": [{"atom": "H213", "bonds_angstrom": {"H215": 0.742}}, {"atom": "H214", "bonds_angstrom": {"Ge3": 1.521}}, {"atom": "H215", "bonds_angstrom": {"H213": 0.742}}, {"atom": "Ge3", "bonds_angstrom": {"H214": 1.521, "Si108": 2.338, "Si12": 2.412, "Ge11": 2.452}, "bond_angles_degrees": [98.7, 102.1, 109.3, 109.4, 115.0, 120.4]}]}, "near_atoms_in_HSE06_angstrom": {"start": {"H215": [0.03, -0.07, 0.23], "H214": [-0.04, -0.59, -0.3], "H213": [-1.69, 0.75, 1.07], "O111": [1.14, 1.51, 1.44], "O194": [0.65, -1.76, -1.9], "Ge3": [-2.63, -0.36, 1.51], "O210": [0.9, 0.75, -2.66], "O191": [0.69, 2.76, -0.88], "Si4": [0.74, 2.93, 0.76], "Si118": [0.16, 2.16, -2.3], "Si15": [1.61, 0.59, 2.71], "Si7": [2.35, -1.41, 1.72], "Si125": [0.87, -0.79, -3.17], "O168": [0.12, -3.34, 0.1], "Si2": [0.43, -2.91, 1.67], "O180": [3.1, -1.57, 0.22], "Si138": [0.86, -3.27, -1.34], "O110": [-0.73, 3.25, 1.41], "Si12": [-1.41, -1.95, 2.85], "O200": [-3.72, 1.82, -0.82], "Si108": [-4.16, -1.29, 0.0], "Ge11": [-4.22, 0.85, 2.94], "O172": [-5.23, -0.25, -0.65], "O163": [-4.92, -2.17, 1.11]}, "top, those over 0.1 Å from the start": {"H215": [0.0, 0.0, 0.0], "H214": [-0.81, 0.1, 0.45], "H213": [0.56, 0.65, 0.6], "O111": [1.11, 1.41, 1.31], "O194": [0.64, -1.68, -1.81], "Ge3": [-2.44, -0.28, 1.33], "Ge11": [-4.11, 0.81, 2.83]}, "end, those over 0.1 Å from the start": {"H215": [-0.03, -0.59, -0.3], "H214": [-1.69, 0.75, 1.07], "H213": [0.03, -0.08, 0.23]}}, "other_routes_in_r²SCAN": ["Its top lies 0.00 eV over the given one's, and in it O111–H213 also breaks and Ge3–H213 doesn't change as named."], "run_times": ["r²SCAN relaxation in our DFT code (212 atoms): 49 s on 16 vCPUs (AMD EPYC).", "r²SCAN single point with a search for lower states in our DFT code, 4 runs (212 to 214 atoms): 142 to 214 s each on 16 vCPUs (AMD EPYC, Intel Xeon 6975P-C).", "sketches of the reaction's routes from a model of springs: 5 s on 2 vCPUs (AMD EPYC).", "searches for saddles and their ends with a learned potential, and not DFT (214 atoms): 58 s on one shared H100.", "r²SCAN single point in our DFT code, 4 runs (214 atoms): 34 to 75 s each on 16 vCPUs (AMD EPYC, Intel Xeon).", "r²SCAN relaxation of a reaction's end in our DFT code, 6 runs (214 atoms): 68 to 167 s each on 16 vCPUs (AMD EPYC, AMD EPYC 9755, Intel Xeon 6975P-C).", "search of the reaction's routes with the learned potential PET-MAD (214 atoms): 660 s on 16 vCPUs (AMD EPYC).", "r²SCAN elastic band in our DFT code, 2 runs (214 atoms): 2,396 to 3,414 s each on 16 vCPUs (Intel Xeon).", "HSE06 relaxation in our DFT code (212 atoms): 384 s on 16 vCPUs (AMD EPYC).", "HSE06 single point with a search for lower states in our DFT code (212 atoms): 36 s on one H100.", "HSE06 relaxation of a reaction's end in our DFT code, 2 runs (214 atoms): 282 to 837 s each on 16 vCPUs (AMD EPYC, Intel Xeon).", "HSE06 elastic band in our DFT code (214 atoms): 2,739 s on 32 vCPUs (AMD EPYC).", "HSE06 single point with a search for lower states in our DFT code, 3 runs (214 atoms): 522 to 1,242 s each on 32 vCPUs (AMD EPYC, Intel Xeon).", "HISS single point with a search for lower states in our DFT code, 3 runs (214 atoms): 670 to 735 s each on 32 vCPUs (AMD EPYC).", "HISS single point with a search for lower states in our DFT code (212 atoms): 56 s on one H200.", "RPBE single point with a search for lower states in our DFT code, 4 runs (212 to 214 atoms): 93 to 208 s each on 16 vCPUs (Intel Xeon, Intel Xeon 6975P-C).", "r²SCAN+rVV10 single point with a search for lower states in our DFT code, 4 runs (212 to 214 atoms): 106 to 186 s each on 16 vCPUs (AMD EPYC, Intel Xeon).", "r²SCAN displacements of hydrogen in our DFT code, 3 runs (214 atoms): 523 to 531 s each on 16 vCPUs (AMD EPYC)."]}